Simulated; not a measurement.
{"formula": "C12H16BrNO3", "space_group": "P-1", "property": "orbital make-up of the electronic states", "method": {"name": "r²SCAN+rVV10, with Löwdin's projections of the states", "program": "our DFT code", "known_error": "In our tests on 61 crystals, our DFT code and VASP agreed within 0.05 eV on a centre and 1 point on a share nine times in ten, but another choice of orbitals often changes a share by 10 to 60% of itself, and typically moves a centre by 0.1 eV, or by 0.3 for an early metal's d and 0.7 for a metal's p."}, "notes": ["Our DFT code projects the states on free atoms' orbitals, made orthogonal by Löwdin's method, and our own script averages over energy, so counts and shares are approximate.", "A shell's centre is the mean energy of the middle 80% of its filled states, over all its element's atoms, and its marks are the means around their 10% and 90% points. Its count includes its share of the bonds, so a formally empty shell has one too.", "Energies are from the valence-band top, and states are counted down to −12 eV. A shell may have gaps between its marks, so its centre is a mean and needn't be a level. Weight in a distant band can pull a mark far out, and the centre too.", "The shares of the highest filled and the lowest empty state are means over any states that are degenerate with them. Those within 0.3 eV can differ, since a flatter band nearby can outweigh that state.", "The rest of the states lies in shells that aren't named, such as most elements' outer s, or in no orbital, as between the atoms.", "These states are calculated without spin–orbit coupling, which would split Br 4p.", "The remaining notes are on the crystal's structure and ground state.", "In a crystal of molecules, the gap in r²SCAN+rVV10 was typically 35 to 45% narrower than by G₀W₀ in our tests."], "caution": "Some of these results are doubtful; see the notes after them.", "structure": {"cell": {"a": 7.975, "b": 9.009, "c": 9.109, "alpha": 71.52, "beta": 86.9, "gamma": 72.32}, "sites": [["C", "2i", -0.0028, 0.2961, 0.489], ["C", "2i", 0.0598, 0.2252, 0.2397], ["C", "2i", 0.1364, 0.2324, 0.3853], ["C", "2i", 0.1976, 0.4938, 0.2618], ["C", "2i", 0.2628, 0.0672, 0.4737], ["C", "2i", 0.2844, 0.7495, 0.1748], ["C", "2i", 0.3067, 0.7823, 0.0008], ["C", "2i", 0.3759, 0.3383, 0.9309], ["C", "2i", 0.4282, 0.7884, 0.2458], ["C", "2i", 0.4143, 0.3554, 0.7632], ["C", "2i", 0.4932, 0.7271, 0.9601], ["C", "2i", 0.5085, 0.5009, 0.295], ["H", "2i", -0.014, 0.1362, 0.2736], ["H", "2i", 0.0288, 0.6562, 0.8266], ["H", "2i", 0.0589, 0.3008, 0.5907], ["H", "2i", 0.083, 0.7869, 0.4722], ["H", "2i", 0.0903, 0.5829, 0.5726], ["H", "2i", 0.1642, 0.1834, 0.1662], ["H", "2i", 0.1503, 0.81, 0.1981], ["H", "2i", 0.1936, -0.025, 0.5123], ["H", "2i", 0.2214, 0.7342, 0.9516], ["H", "2i", 0.2398, 0.3834, 0.9591], ["H", "2i", 0.3212, 0.0742, 0.5757], ["H", "2i", 0.2968, 0.3776, 0.6942], ["H", "2i", 0.3677, 0.0278, 0.4001], ["H", "2i", 0.4025, 0.7825, 0.3659], ["H", "2i", 0.4439, 0.9071, 0.1796], ["H", "2i", 0.482, 0.2597, 0.1609], ["O", "2i", 0.0518, 0.5698, 0.2003], ["O", "2i", 0.2556, 0.3373, 0.346], ["O", "2i", 0.4136, 0.6419, 0.6415], ["N", "2i", 0.3279, 0.5704, 0.2516], ["Br", "2i", 0.2083, 0.025, 0.8979]], "relaxed_in": "r²SCAN+rVV10", "starting_structure": "a measured one from the Crystallography Open Database"}, "values": {"filled_shells": {"C 2p": {"electrons_per_atom": 2.8, "centre_eV": -4.59, "lower_mark_eV": -8.7, "upper_mark_eV": -1.7}, "H 1s": {"electrons_per_atom": 0.7, "centre_eV": -4.87, "lower_mark_eV": -10.2, "upper_mark_eV": -2.4}, "O 2p": {"electrons_per_atom": 4.5, "centre_eV": -3.47, "lower_mark_eV": -7.4, "upper_mark_eV": -0.7}, "N 2p": {"electrons_per_atom": 3.5, "centre_eV": -5.36, "lower_mark_eV": -11.1, "upper_mark_eV": -0.8}, "Br 4p": {"electrons_per_atom": 5.1, "centre_eV": -1.45, "lower_mark_eV": -4.3, "upper_mark_eV": -0.4}}, "shares_within_0.3_eV_of_the_valence_band_top_percent": {"C 2p": 46, "O 2p": 31, "Br 4p": 15, "N 2p": 4, "H 1s": 2, "the rest": 3}, "shares_within_0.3_eV_of_the_conduction_band_bottom_percent": {"C 2p": 61, "Br 4p": 17, "O 2p": 9, "H 1s": 2, "the rest": 10}, "shares_of_the_highest_filled_state_percent": {"C 2p": 53, "O 2p": 32, "Br 4p": 7, "N 2p": 3, "H 1s": 2, "the rest": 3}, "shares_of_the_lowest_empty_state_percent": {"C 2p": 61, "Br 4p": 19, "O 2p": 8, "H 1s": 1, "the rest": 11}}, "ground_state": {"method": "r²SCAN+rVV10", "program": "our DFT code", "energy_above_hull_meV_per_atom": 197, "magnetic_order": "none"}, "notes_on_the_results": {"notes": ["What a shell has below the lowest energy that is counted, as in the 2s bands of N, O and F, is left out, so its count can be short. That limit may run through a band here, so the marks and centres of H 1s and N 2p may depend on it.", "The remaining notes are on the crystal's structure and ground state.", "Its volume ends 6% smaller than in the measured structure from which it began. The calculation leaves out thermal and zero-point expansion."]}, "run_times": {"this_property": ["Our DFT code, r²SCAN+rVV10 single point with density of states (66 atoms, 36 k-points, 392-point k-mesh for the density of states): 4.0 min on 16 vCPUs (Intel Xeon)."]}}